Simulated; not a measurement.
{"formula": "KBaPS4", "space_group": "Pnma", "property": "lattice thermal conductivity", "of": {"temperature_K": 300}, "method": {"name": "the phonons' Boltzmann equation with three-phonon, four-phonon and isotope scattering, and wave-like tunnelling between branches, on forces from r²SCAN+rVV10", "program": "The DFT code, phono3py 4.13 and FourPhonon 1.3, with our own scripts for the force constants", "known_error": "In our tests near 300 K, some in PBEsol, crystals that were too anharmonic for this method or had imaginary modes came out at 0.3 to 4 times the measured value."}, "notes": ["An element's sites are numbered in the order in which the structure lists them.", "Wavevectors q are in the reciprocal axes of the conventional cell.", "The remaining notes are on the crystal's structure and ground state.", "The gap in r²SCAN+rVV10 is typically 20 to 30% too narrow, by our tests."], "caution": "Some of these results are doubtful; see the notes after them.", "values": {"conductivity_W_per_m_K": null}, "structure": {"cell": {"a": 11.662, "b": 6.667, "c": 9.852}, "sites": [["K", "4c", 0.1107, 0.25, 0.1674], ["Ba", "4c", 0.1449, 0.25, 0.6133], ["P", "4c", 0.3188, 0.25, 0.8973], ["S", "4c", 0.4155, 0.25, 0.0719], ["S", "4c", 0.4157, 0.25, 0.7238], ["S", "8d", 0.2168, 0.002, 0.8927]], "relaxed_in": "r²SCAN+rVV10", "starting_structure": "a measured one from the Crystallography Open Database"}, "ground_state": {"method": "r²SCAN+rVV10", "program": "dft", "energy_above_hull_meV_per_atom": 0, "magnetic_order": "none"}, "notes_on_the_results": {"notes": ["The conductivity isn't settled, since at 300 K the calculated widths of its phonons are on average 9.2% of their frequencies, and we trust this perturbation theory only up to 8%. Without four-phonon scattering, whose calculated rates are unsure once they are so high, the mean width would be 5.5%. The fitted force constants give no imaginary phonon.", "The solution itself came to 0.52 W/(m K), as a mean over directions. That and the figures below may be far off, and count as no values. In our tests, crystals that were too anharmonic mostly came out at 0.4 to 0.9 times their measured conductivities, but CuI at 4 times. The force constants were fitted to the forces in 50 randomly displaced supercells, with Born charges found by perturbation theory with r²SCAN.", "By direction, the solution came to 0.42 W/(m K) along a, 0.61 along b and 0.53 along c.", "The heat capacity is 1.34 MJ/(m³ K). In displacements as large as classical thermal motion's, the cubic forces are 19% of the harmonic ones. The strongest bonds set that figure, which says little of a loosely held atom. Over all the modes, most of which carry little heat, the phonons' widths are on average 9.2% of their frequencies, and would be 5.5% without four-phonon scattering. Four-phonon collisions make 19% of the scattering of those that carry the heat.", "Half of the heat is carried by phonons below 25 cm⁻¹, and nine tenths below 93, in a spectrum that reaches 589 and whose widest gap runs from 296 to 420. Half is carried by free paths of over 13 nm, in modes that hold 0.49% of the heat capacity. Half is carried by phonons that are faster than 1.9 km/s, and half by those that live longer than 5.5 ps. These medians follow whichever modes still carry the heat, so more scattering can raise them.", "By frequency, in steps of 50 cm⁻¹ from zero, the shares of the heat are 81, 9, 3, 1, 1 and 3%, with 2% above 300. By branch, counted from the lowest at each wavevector, the first 6 carry 32, 20, 24, 2, 2 and 0%, and the other 78 together 19%.", "These are the 8 modes with the largest shares of the heat on this mesh of 225 wavevectors, each with its number of equivalent wavevectors, its frequency, speed and lifetime, and their joint share: branch 3 at q = (0, 0, 1/5), ×2, 24 cm⁻¹, 3.5 km/s, 18 ps, 6.7%; branch 1 at q = (1/5, 0, 0), ×2, 9 cm⁻¹, 1.5 km/s, 74 ps, 4.2%; branch 3 at q = (1/5, 1/9, 0), ×4, 26 cm⁻¹, 3.6 km/s, 5.7 ps, 3.1%; branch 3 at q = (0, 1/9, 0), ×2, 24 cm⁻¹, 4.1 km/s, 8.1 ps, 3.1%; branch 1 at q = (0, 0, 1/5), ×2, 14 cm⁻¹, 2.0 km/s, 20 ps, 2.5%; branch 3 at q = (1/5, 0, 1/5), ×4, 31 cm⁻¹, 3.0 km/s, 5.9 ps, 2.5%; branch 1 at q = (0, 1/9, 1/5), ×4, 16 cm⁻¹, 1.8 km/s, 15 ps, 2.4%; branch 2 at q = (1/5, 1/9, 1/5), ×8, 25 cm⁻¹, 2.2 km/s, 5.8 ps, 2.3%. The modes nearest Γ also stand for the longer waves that the mesh misses, so their shares, and those of the lowest frequencies, depend on the mesh. The four-phonon rates are sampled at random, so the lifetime and share of a mode that is scattered mostly that way can be far off.", "It would be 24% higher without four-phonon scattering, 1% higher with one isotope of each element, and the same by relaxation times, which treat every collision as resisting the flow. Tunnelling between modes gives 34% of it, or 0.18 W/(m K), which is left out of the shares of the heat above. Our own correction for the longest sound waves, which phono3py's mesh samples poorly, gives 12% of the conductivity. In grains of 100 nm, whose walls scatter every phonon, it is 0.46 W/(m K), or 88% as much. That includes 0.18 W/(m K) of tunnelling, which was calculated again with the walls' scattering added to the modes' widths. Of the heat in those grains, tunnelling aside, half is carried below 28 cm⁻¹ and nine tenths below 118, and the lowest three branches carry 71%. With tunnelling, the conductivity within such a grain is 0.36 W/(m K) along a, 0.56 along b and 0.46 along c. Tunnelling isn't calculated again for the mean values without four-phonon scattering and with one isotope of each element, but is held at 0.18 W/(m K).", "By the fitted force constants, the lowest optical mode at Γ is 36 cm⁻¹, moving the atoms mostly along b, with 49% of its kinetic energy on Ba, 33% on S (18% on S3 and 10% on S2) and 11% on K; and the lowest mode of the waves that double the cell, at q = (1/2, 0, 0), is 22 cm⁻¹, moving the atoms mostly along b, with 42% of its kinetic energy on Ba, 37% on S (18% on S3 and 11% on S2) and 12% on K. Under 40 cm⁻¹ the fit can be off by tens of cm⁻¹, and can hide a weak instability. A mode can be low because its atoms are heavy, so these shares needn't show which atom is held most loosely.", "At 300 K its phonons are strongly damped. Heat then also shifts their frequencies, which is left out, and can change the value by a third or more.", "A separate calculation of its harmonic spectrum, by frozen waves, found no imaginary mode at its own wavevectors."]}, "run_times": {"this_property": ["Drawing of randomly displaced supercells: 2 s on 4 vCPUs (AMD EPYC).", "r²SCAN+rVV10 single point, 54 runs: from 11 s (112 atoms, 3 k-points) to 76 s (140 atoms, 4 k-points) on 16 vCPUs, summing to 22 min.", "r²SCAN DFPT permittivity and Born charges with their ground state (28 atoms, 24 k-points, further k-points of its own for the field's response): 76 s on 16 vCPUs (AMD EPYC).", "phono3py and FourPhonon, phonon Boltzmann transport with three-phonon scattering and randomly sampled four-phonon processes, after a fit of force constants to given forces (28 atoms, 225 three-phonon q-points): 6.0 min on 16 vCPUs (AMD EPYC).", "Together these used 7.8 vCPU-hours."]}}